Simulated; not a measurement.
{"material": "amorphous As₃₅Te₆₀Se₅", "nominal_atomic_percent": {"As": 35.0, "Se": 5.0, "Te": 60.0}, "how_its_cells_were_made": "A learned potential (a NEP) cooled 6 melts of about 100 atoms (starting temperature 1200 K) at 0.7 K/ps, under 0.3 GPa, and another, PET-MAD, annealed them. VASP, in r²SCAN+rVV10 without spin, then relaxed each glass's atoms and volume at 0 K. The melts were cooled under a load, which was chosen to bring six trial glasses near their measured densities. So fast a quench leaves more disorder than a real glass has, and the composition may really crystallise or unmix.", "cell": "Number 3 of 6. One cell's values scatter about the glass's.", "atoms_in_the_cell": {"As": 34, "Se": 5, "Te": 59}, "structure": {"method": "A learned potential's quench, last relaxed in r²SCAN+rVV10 by our DFT code.", "cubic_cell_side_angstrom": 14.872, "positions_angstrom": {"As": [[5.6, 9.68, 11.88], [0.24, 2.65, 1.56], [7.26, 11.63, 9.13], [8.32, 8.16, 0.9], [5.38, 5.83, 4.67], [7.87, 10.95, 5.97], [10.13, 6.41, 10.23], [5.38, 3.08, 8.97], [11.17, 10.3, 1.37], [2.96, 8.04, 9.97], [0.7, 11.44, 6.71], [7.01, 11.74, 11.62], [0.85, 9.72, 4.95], [4.42, 12.31, 14.78], [2.91, 5.4, 4.59], [8.45, 0.9, 9.73], [0.81, 8.81, 13.53], [7.51, 8.57, 6.41], [9.72, 12.09, 8.57], [3.08, 2.97, 4.06], [7.67, 8.26, 3.35], [1.83, 2.7, 9.63], [10.5, 10.53, 3.75], [5.62, 0.55, 5.84], [6.39, 13.36, 2.88], [11.22, 4.18, 5.31], [0.18, 0.52, 7.01], [8.03, 10.69, 3.5], [12.1, 10.49, 6.91], [11.27, 1.49, 1.89], [7.92, 2.78, 3.69], [0.08, 7.08, 11.88], [9.98, 8.82, 9.55], [13.44, 12.33, 5.81]], "Se": [[5.27, 0.59, 3.46], [0.6, 8.06, 9.72], [13.11, 14.03, 7.5], [10.67, 7.94, 1.52], [3.92, 2.63, 10.86]], "Te": [[4.2, 11.41, 8.34], [5.07, 8.04, 3.28], [13.64, 8.53, 5.99], [8.7, 5.59, 8.13], [1.38, 0.13, 9.35], [9.19, 5.03, 3.84], [13.81, 10.56, 13.02], [12.46, 5.87, 9.12], [9.62, 14.12, 1.84], [1.15, 6.87, 2.23], [13.78, 0.48, 11.48], [3.44, 1.94, 6.49], [11.66, 4.0, 12.43], [5.33, 11.67, 5.73], [4.25, 11.76, 2.46], [0.46, 3.15, 11.9], [2.1, 4.48, 1.08], [9.96, 7.65, 6.55], [9.65, 9.62, 12.14], [7.37, 2.55, 6.27], [13.09, 5.47, 3.97], [6.12, 14.53, 9.2], [5.8, 2.55, 14.1], [5.17, 13.72, 11.6], [1.52, 0.56, 13.13], [4.95, 5.6, 8.24], [6.54, 13.86, 0.3], [12.59, 1.57, 13.8], [10.65, 13.11, 4.22], [11.92, 8.09, 12.39], [12.91, 4.14, 1.55], [8.71, 10.68, 0.33], [3.42, 8.82, 7.47], [0.69, 12.65, 14.14], [0.43, 13.7, 3.26], [3.16, 10.43, 11.17], [13.44, 13.78, 0.58], [5.36, 9.87, 14.48], [5.87, 5.29, 14.35], [7.41, 3.85, 10.6], [5.85, 4.12, 2.72], [9.33, 14.45, 7.59], [9.84, 4.72, 14.45], [11.31, 12.52, 10.61], [2.14, 13.24, 5.53], [14.12, 7.59, 0.38], [2.17, 5.47, 11.98], [3.36, 1.58, 0.19], [7.36, 8.9, 9.15], [13.95, 2.96, 7.26], [12.91, 10.42, 9.41], [0.51, 2.37, 4.18], [14.83, 10.94, 2.76], [12.13, 3.12, 9.5], [9.3, 14.58, 11.78], [11.49, 1.71, 4.51], [6.24, 6.14, 11.7], [2.42, 5.61, 7.2], [9.03, 2.36, 0.66]]}}, "density": {"method": "The volume that VASP's r²SCAN+rVV10 gave after the learned potential's quench.", "known_error": "It was about 4% under the measured density in 32 chalcogenide glasses and films.", "g_per_cm3": 5.29}, "thermal_conductivity": {"method": "Calculated by the harmonic theory of Allen and Feldman, in r²SCAN+rVV10 without spin, by our plane-wave PAW DFT code. That relaxed the cell's atoms again at its volume, to 0.003 eV/Å, and found its force constants by perturbation theory, at 300 eV and Γ. They were interpolated to 4×4×4 wavevectors. The long-ranged forces of the Born charges are left out in this cell, where the filled and empty levels at that k-point, which may be a defect's, lie within 0.5 eV, and the levels there are smeared by 0.05 eV. A mode's diffusivity sums its couplings to the others by the heat flux, and we gave that sum's delta function a Gaussian's standard deviation of 0.3 meV, which is four spacings of the lower half of the modes. The modes have Bose–Einstein statistics, and the structure is frozen at every temperature. Anharmonicity, the long free paths of sound waves, any electrons' heat and a film's interfaces are left out.", "known_error": "It usually reads low, and it failed its check on changes. For about 35 chalcogenide glasses and films at room temperature, it gave a median of about 0.75 of the measured value, and 0.6 to 1.15 for eight in ten. Most bulk selenides read about 0.7, as did Ge₂Sb₂Te₅, the best-measured film, while one laboratory's films and two Te-rich glasses mostly read high. It followed the changes among bulk Ge–Ga–Se glasses, but among like tellurides it did worse than assuming none. Other temperatures are unchecked, and many such glasses soften or crystallise below 600 K.", "cautions": ["Some of these results are doubtful; see the notes after them."], "at_300_k_w_per_m_k": 0.124, "along_x_y_and_z_at_300_k_w_per_m_k": [0.109, 0.125, 0.137], "by_temperature_w_per_m_k": {"100 K": 0.117, "150 K": 0.121, "200 K": 0.123, "250 K": 0.123, "300 K": 0.124, "400 K": 0.124, "500 K": 0.124, "600 K": 0.125}, "notes_on_the_results": {"cautions": ["In this cell, some interpolated modes away from Γ are imaginary, and are left out."]}}, "run_times": ["r²SCAN+rVV10 relaxation, perturbation theory and Allen–Feldman sums in our DFT code (98 atoms): 1,352 s on 16 vCPUs (AMD EPYC)."]}